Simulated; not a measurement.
{"formula": "TiCr3Al2C2", "space_group": "P3m1", "property": "surface energy and work function", "of": {"face": "(0 0 0 1)", "terminations": ["Al, with Cr at 2.07 Å and C at 3.13 Å beneath it as cut", "Ti, with C at 1.23 Å beneath it as cut"]}, "method": {"name": "r²SCAN on a slab", "program": "dft", "known_error": "In our r²SCAN tests on four faces of Fe and Ni, work functions were 0.25 to 1.0 eV too low, and Fe's mean surface energy matched measurement; other magnets' are untested."}, "notes": ["The slab was started in the crystal's magnetic order, and no other was tried at the face.", "The surface stress is rough: in our test on one face of a metal, it went from 0.8 to 1.9 N/m with the mesh and the thickness.", "The moments are sizes, for each element's outermost atoms, however deep those lie. Each is within a sphere whose radius is about 0.4 of its atom's shortest bond, so a change in that bond at the face changes the value by that alone.", "The cut breaks 41.1 Ti–Al (2.84 Å) bonds per nm², for the two new faces together.", "The slab's two sides differ, so its energy and stress are their means, and any pair of numbers is in the order of the terminations.", "The slab is bare and stoichiometric. A learned potential (PET-OMat) chose its cut and starting positions, from which r²SCAN relaxed it, with its middle held. A reconstruction may have been missed, and no other thickness was tried.", "The remaining notes are on the crystal's structure and ground state.", "r²SCAN puts the magnetic metals Cr, Fe and Co too low in energy beside many of their compounds, so one that has been made can seem unstable, most of all where that element is among its competing phases.", "r²SCAN can give a metal moments that are too large, or that the real one lacks, and can choose the wrong order."], "caution": "The crystal's structure or ground state is in some doubt; see the notes after the results.", "values": {"mean_surface_energy_J_per_m2": 2.34, "work_function_eV": [4.36, 4.69], "mean_tensile_surface_stress_averaged_over_directions_N_per_m": 1.3, "outer_atoms_move_out_from_slab_middle_A": [{"Al": 0.05}, {"Ti": -0.03}], "moment_within_spheres_of_topmost_atoms_μB": [{"Cr": 1.37}, {"Cr": 1.28}], "their_moment_within_spheres_in_the_crystal_μB": [{"Cr": 1.08}, {"Cr": 1.34}]}, "structure": {"cell": {"a": 2.902, "c": 13.006}, "sites": [["Ti", "1a", 0, 0, 0], ["Cr", "1a", 0, 0, 0.3355], ["Cr", "1b", "1/3", "2/3", 0.5004], ["Cr", "1b", "1/3", "2/3", 0.8244], ["Al", "1a", 0, 0, 0.6615], ["Al", "1b", "1/3", "2/3", 0.1765], ["C", "1c", "2/3", "1/3", 0.4169], ["C", "1c", "2/3", "1/3", 0.9054]], "relaxed_in": "r²SCAN", "starting_structure": "a calculated one from the Materials Project", "slab": {"atoms": 16, "thickness_A": 13.0, "surface_cell": {"a": 2.89, "b": 5.05, "gamma": 90.0}}}, "ground_state": {"method": "r²SCAN", "program": "dft", "energy_above_hull_meV_per_atom": 96, "magnetic_order": "antiferromagnetic"}, "notes_on_the_results": {"notes": ["The remaining notes are on the crystal's structure and ground state.", "In its magnetic order, a distortion strains the crystal by up to 0.6% and shifts atoms by up to 0.03 Å, which is averaged out in the structure that is given."]}, "run_times": {"this_property": ["The learned potential PET-OMat, first guess at the structure, which DFT may not use (16 atoms): 10 s on 4 vCPUs (AMD EPYC).", "The learned potential PET-OMat, screening and relaxations of candidate slabs, 4 runs: from 49 s (at most 96 atoms, 1 face) to 4.0 min (at most 96 atoms, 12 faces) on 16 vCPUs (AMD EPYC), summing to 8.3 min.", "r²SCAN relaxation in a fixed cell, 3 runs (spin-polarised, cell with vacuum): from 49 s (16 atoms, 104 k-points, 5 steps) to 7.5 min (80 atoms, 21 k-points, 6 steps) on 16 vCPUs (Intel Xeon), summing to 14 min.", "r²SCAN single point, 6 runs (spin-polarised): from 67 s (16 atoms, 209 k-points, cell with vacuum) to 9.6 min (80 atoms, 50 k-points, cell with vacuum) on 16 vCPUs, summing to 24 min.", "Together these used 12 vCPU-hours.", "These runs were for 3 cuts of its faces together."]}}